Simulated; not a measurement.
{"formula": "AgAlSi2O6", "space_group": "C2/c", "property": "electric field gradients and quadrupole couplings", "method": {"name": "r²SCAN", "program": "dft", "known_error": "In our tests on 74 crystals, 83 quadrupole couplings of various elements lay typically 10% from the measured ones, and within 25% four times in five, though small ones can be far off."}, "notes": ["The gradients are for atoms at rest. Vzz is the tensor's principal value of largest size. A coupling is the size of eQVzz/h, for the isotope's tabulated quadrupole moment Q (Stone, IAEA, INDC(NDS)-0833, 2021). A site's number counts its element's sites in the structure's order.", "The remaining notes are on the crystal's structure and ground state.", "r²SCAN puts Cu's and Ag's filled d levels too high, so such a compound's gap is typically 0.8 to 1.5 eV too narrow, and can close."], "caution": "Some of these results are doubtful; see the notes after them.", "values": {"sites": {"Ag": {"Vzz_1e21_V_per_m2": -14.2, "asymmetry": 0.81}, "Al": {"Vzz_1e21_V_per_m2": -1.83, "asymmetry": 0.73, "Vzz_axis": "at 34° to its shortest bond (to O)", "isotope": "27Al", "quadrupole_coupling_size_MHz": 6.47, "highest_NQR_line_MHz": 1.79}, "Si": {"Vzz_1e21_V_per_m2": -2.09, "asymmetry": 0.11}, "O1": {"Vzz_1e21_V_per_m2": 6.77, "asymmetry": 0.32, "isotope": "17O", "quadrupole_coupling_size_MHz": 4.19, "highest_NQR_line_MHz": 1.23}, "O2": {"Vzz_1e21_V_per_m2": 5.79, "asymmetry": 0.73, "isotope": "17O", "quadrupole_coupling_size_MHz": 3.59, "highest_NQR_line_MHz": 0.992}, "O3": {"Vzz_1e21_V_per_m2": 9.7, "asymmetry": 0.11, "isotope": "17O", "quadrupole_coupling_size_MHz": 6.0, "highest_NQR_line_MHz": 1.8}}}, "structure": {"cell": {"a": 9.943, "b": 10.891, "c": 5.254, "beta": 113.27}, "sites": [["Ag", "4e", 0, 0.093, 0.25], ["Al", "4e", 0, 0.7737, 0.25], ["Si", "8f", 0.2013, 0.4184, 0.1791], ["O", "8f", 0.0925, 0.3061, 0.0517], ["O", "8f", 0.1272, 0.125, 0.7018], ["O", "8f", 0.1775, 0.4773, 0.4426]], "relaxed_in": "r²SCAN", "starting_structure": "a calculated one from the Alexandria database"}, "ground_state": {"method": "r²SCAN", "program": "dft", "energy_above_hull_meV_per_atom": 45, "magnetic_order": "none"}, "notes_on_the_results": {"notes": ["By Löwdin's projections, Al's p orbital along the axis of Vzz holds 0.42 electrons, and the two across it 0.39 each on average. These counts move charge from anions to cations, so they compare only between sites with like neighbours, and to about 0.03 electron. In our tests an imbalance of under 0.2 electron followed the gradient poorly.", "Where the asymmetry is near 1, Vzz's sign and axis say little."]}, "run_times": {"this_property": ["r²SCAN single point with electric field gradients (20 atoms, 168 k-points): 9 s on 16 vCPUs (AMD EPYC).", "r²SCAN single point (20 atoms, 168 k-points): 10 s on 16 vCPUs (AMD EPYC).", "Together these used 5.1 vCPU-minutes."]}}